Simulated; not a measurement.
{"fragment": "Co(CH3C(O)CHC(CH2)O)(acac)2", "formula": "CoC15H20O6", "abbreviations": {"acac": "acetylacetonate, C5H7O2"}, "face": "CoAl(110)", "about": "Part of a network of reactions for the thermal atomic layer deposition of CoAl on itself. The slab was cut from the crystal at rev-vdW-DF2's lattice (a = 2.839 Å), and is 6.2 Å thick, with its lowest 50% of atoms held and Al and Co outermost. It's the face that NiAl and RhAl have lowest in rev-vdW-DF2, and its surface energy is 5% above that of CoAl's own lowest, (210), at the middle of the film's range of chemical potentials. In rev-vdW-DF2's tests of this slab with Cl, CO and an adatom, a finer k-mesh than the energies' moved an energy of adsorption by up to 0.02 eV (0.8%), a wider cell (where the site was the same) by 0.006 eV (0.3%), and more held layers by 0.04 eV (1.9%), where the percentages are of those energies' mean size. The clean slab has no moment in rev-vdW-DF2, but r²SCAN+rVV10 has a magnetic state that is 41 meV an atom lower, which isn't used.", "method": "Plane-wave PAW DFT. rev-vdW-DF2 made the structures and vibrations, from starts that learned potentials proposed, and r²SCAN+rVV10, optB88-vdW and RPBE are single points on those structures. optB88-vdW is close kin to rev-vdW-DF2, so their agreement shows little, and RPBE has no dispersion, so it binds large fragments too weakly. A star marks what is adsorbed. Each fragment is alone in its cell on a clean face, where a film that grows is crowded and rough. Energies are electronic, with no zero-point energy unless they say so. The slab is Al56Co56, with its lowest 56 atoms held, in a cell of 1.60 nm² by 27.5 Å, with a dipole correction. Its k-mesh is 2×2 shifted for structures and 2×2 shifted for energies, which are extrapolated from a Gaussian smearing of 0.2 eV. Each energy had a search for lower electronic states. rev-vdW-DF2's also tested for a magnet, and the other methods have spin only where it found one. Free molecules and solids were relaxed in rev-vdW-DF2 too, in cells and meshes of their own, and each method has one cutoff for them and the slab. Atoms count as bonded within 1.22 times the sum of their covalent radii plus 0.1 Å, and hollows of different stacking aren't told apart. Wavenumbers are with the slab held still, so by the reduced mass the stretch of a bond to one of its atoms is too low, by up to about half where that atom is much the lighter.", "search": "The learned potential PET-MAD relaxed 112 starts, which were made by docking it at random sites. It then tried 96 changes to the lowest. Another learned potential relaxed 144 more starts. DFT relaxed 4 of the proposed structures.", "known_errors": ["Against 9 binding energies of H, O and small molecules on Ru, Rh and Ir, derived from measurements, the mean absolute error was 0.33 eV (29% of the mean size) in rev-vdW-DF2, 0.49 (43%) in r²SCAN+rVV10, 0.33 (29%) in optB88-vdW and 0.29 (25%) in RPBE. In rev-vdW-DF2, all of them were too strong. RPBE's error is mostly that of NH₃ and two alkanes, which it binds too weakly or not at all. In rev-vdW-DF2, 7 differences between them of over 0.2 eV (0.61 on average) were 25% off, and 100% had the right sign. So rev-vdW-DF2 missed our pass mark (0.2 eV and 25%, with differences under 50% off and 85% right in sign). Trends between faces are barely tested. No measured case had a halogen, a precursor or a large ligand, or was on Mo or a compound.", "In all 26 whole reactions that were checked against tabulated enthalpies (of metal halides, carbonyls and RuO₄), all four methods put the way from the gaseous precursor to the film too far uphill, by a mean 1.6 to 1.9 eV a molecule (47% to 57% of the mean size). Their spread doesn't show this error, and how it's shared among the steps is unknown.", "A random 75 early fragments were searched again, about three times as hard and from another seed. In rev-vdW-DF2 that found a state over 0.1 eV lower (3% of a mean formation energy) in 6 of them, by at most 0.8 eV. The larger ones among them had had about 50 to 65 starts on PET-MAD, where later ones have 112."], "first_starts_that_became_something_else_on_PET-MAD": {"Co(CH3C(O)CHC(CH2)O)(acac)* + acac*": 5, "Co(acac)2* + CH3C(O)CHC(CH2)O*": 4, "CoO(CH3C(O)CHC(CH2)O)(acac)* + CH3CCHC(CH3)O*": 2, "CoO(CH3CCHC(CH2)O)(acac)2*": 1, "others": 1}, "formation_energy_eV": {"reaction": "Co(solid) + 15 CH4(g) + 6 H2O(g) → Co(CH3C(O)CHC(CH2)O)(acac)2* + 26 H2(g)", "rev-vdW-DF2": 13.17, "r²SCAN+rVV10": 14.48, "optB88-vdW": 12.67, "RPBE": 21.16, "range": "8.49 eV, 55% of their mean size (1.81 eV without RPBE)", "signs": "agree"}, "in_rev-vdW-DF2": {"bonded": "Co to 2 Al and 1 Co; C to 1 Al and 1 Co (×3); O to 1 Al and 1 Co (×2); C to 1 Co (×4); O to 1 Al (×2); O to 2 Al and 1 Co", "bonds_to_the_slab_Å": {"Co1–Co(s)": [2.35], "Co1–Al(s)": [2.86, 2.91], "C2–Co(s)": [2.06], "C2–Al(s)": [2.52], "C5–Co(s)": [2.07], "C5–Al(s)": [2.48], "O6–Al(s)": [1.89], "O6–Co(s)": [2.04], "O14–Al(s)": [2.06], "O14–Co(s)": [2.22], "C19–Co(s)": [2.02], "O20–Al(s)": [2.0], "C21–Co(s)": [2.12], "C33–Co(s)": [1.95], "O34–Co(s)": [1.97], "O34–Al(s)": [1.97, 2.13], "C35–Co(s)": [2.14], "C35–Al(s)": [2.53], "C37–Co(s)": [2.01], "O42–Al(s)": [1.94]}, "own_bonds_Å": {"C2–C5": 1.43, "C5–O6": 1.4, "C5–C7": 1.47, "C7–C9": 1.36, "C9–C10": 1.49, "Co1–O14": 2.09, "C9–O14": 1.37, "C15–C19": 1.52, "Co1–O20": 1.86, "C19–O20": 1.41, "C19–C21": 1.46, "C21–C23": 1.44, "C23–C24": 1.5, "Co1–O28": 1.81, "C23–O28": 1.28, "C29–C33": 1.5, "C33–O34": 1.39, "C33–C35": 1.48, "C35–C37": 1.47, "C37–C38": 1.52, "Co1–O42": 1.86, "C37–O42": 1.43}, "bader_charge_e": -4.01, "bader_charges_e": {"Co1": 0.93, "C2": -0.29, "C5": 0.34, "O6": -1.2, "C7": -0.05, "C9": 0.51, "C10": 0.03, "O14": -1.22, "C15": -0.0, "C19": 0.32, "O20": -1.16, "C21": -0.19, "C23": 0.71, "C24": 0.01, "O28": -1.08, "C29": 0.03, "C33": 0.39, "O34": -1.3, "C35": -0.26, "C37": 0.3, "C38": 0.04, "O42": -1.18}, "work_function_eV": {"clean": 5.01, "with_it": 3.7}, "d_band_centre_of_the_bonded_atoms_when_clean_eV": -0.72, "largest_move_of_a_slab_atom_Å": 0.24, "poses_and_their_eV_above_it_on_the_structures_mesh": [["Co to 2 Al and 1 Co; C to 1 Al and 1 Co (×3); O to 1 Al and 1 Co (×2); C to 1 Co (×4); O to 1 Al (×2); O to 2 Al and 1 Co", 0.0], ["Co to 2 Al and 1 Co; C to 1 Al and 1 Co (×3); O to 1 Al and 1 Co (×2); C to 1 Co (×4); O to 1 Al (×3)", 0.07], ["Co to 1 Al and 1 Co; C to 1 Al and 2 Co; H to 1 Co; C to 1 Co (×3); O to 1 Al (×3); O to 2 Al and 1 Co", 0.44], ["Co to 2 Al and 2 Co; C to 1 Al and 1 Co (×2); O to 1 Al and 1 Co (×2); O to 1 Al (×2); C to 1 Co; C to 1 Al; O to 1 Co", 0.49]], "structure_Å": "Co1 0.00 0.00 2.00; C2 -5.10 2.76 1.80; H3 -4.78 3.78 2.05; H4 -5.99 2.48 2.37; C5 -4.01 1.82 1.80; O6 -2.75 2.33 1.46; C7 -4.01 0.61 2.63; H8 -4.86 0.48 3.31; C9 -3.02 -0.32 2.63; C10 -2.95 -1.49 3.55; H11 -3.77 -1.49 4.27; H12 -1.99 -1.49 4.09; H13 -2.98 -2.43 2.96; O14 -2.05 -0.26 1.67; C15 3.75 1.42 2.75; H16 3.44 1.25 3.80; H17 4.29 2.37 2.68; H18 4.43 0.60 2.47; C19 2.50 1.44 1.88; O20 1.85 0.19 1.96; C21 1.70 2.65 1.98; H22 2.28 3.53 2.28; C23 0.38 2.67 2.57; C24 -0.09 3.91 3.29; H25 0.33 3.93 4.31; H26 -1.19 3.90 3.35; H27 0.25 4.81 2.76; O28 -0.39 1.66 2.62; C29 -0.60 -5.37 2.92; H30 -1.54 -5.90 2.68; H31 0.16 -6.10 3.24; H32 -0.79 -4.69 3.76; C33 -0.12 -4.56 1.75; O34 -1.09 -3.71 1.23; C35 1.25 -4.01 1.74; H36 1.93 -4.68 2.29; C37 1.53 -2.59 1.92; C38 2.49 -2.30 3.06; H39 3.22 -3.12 3.13; H40 3.04 -1.37 2.96; H41 1.92 -2.26 4.01; O42 0.31 -1.84 1.92; Al(s) 2.16 -0.52 0.12; Al(s) -0.28 -2.11 0.08; Co(s) -0.12 0.38 -0.32; Al(s) -4.93 4.37 -0.12; Co(s) -4.87 1.95 -0.08; Al(s) -2.35 1.06 0.12; Co(s) -2.61 3.58 -0.14; Co(s) -2.54 -1.33 -0.21; Co(s) 2.17 2.08 0.00; Co(s) -0.21 -4.76 -0.19; Al(s) -2.61 -3.79 -0.02; Al(s) 2.19 -5.49 -0.08; Co(s) 2.08 -3.03 0.03"}, "run_times": ["a search for a fragment's poses with the learned potential PET-MAD (154 atoms): 2,455 s on 16 vCPUs (AMD EPYC).", "relaxations with a learned potential, and not DFT (154 atoms): 51 s on one shared H100.", "rev-vdW-DF2 relaxation of a slab, 5 runs (112 to 154 atoms): 90 to 2,360 s each on 16 vCPUs (AMD EPYC, Intel Xeon).", "rev-vdW-DF2 single point on a slab, with a search for lower electronic states, 4 runs (112 to 154 atoms): 52 to 1,877 s each on 16 vCPUs (AMD EPYC, Intel Xeon).", "r²SCAN+rVV10 single point on a slab, with a search for lower electronic states, 2 runs (112 to 154 atoms): 224 to 599 s each on 16 vCPUs (AMD EPYC, Intel Xeon).", "optB88-vdW single point on a slab, with a search for lower electronic states, 2 runs (112 to 154 atoms): 51 to 85 s each on 16 vCPUs (AMD EPYC).", "RPBE single point on a slab, with a search for lower electronic states, 2 runs (112 to 154 atoms): 44 to 48 s each on 16 vCPUs (AMD EPYC).", "rev-vdW-DF2 force constants of an adsorbate by finite differences in the DFT code, 7 runs (154 atoms): 899 to 3,612 s each on 16 vCPUs (AMD EPYC, Intel Xeon)."]}